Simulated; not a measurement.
{"formula": "SiNF", "space_group": "Pmn2_1", "property": "phonon spectrum", "method": {"name": "harmonic phonons by finite displacements in r²SCAN+rVV10", "program": "The DFT code for the forces and phonopy 4.13 for the interpolation, with our own scripts for the force constants and sums", "known_error": "In our tests of r²SCAN on insulators without moments, the highest optical frequency at Γ, without any longitudinal shift, was typically 1.3% from the measured one (91 crystals) and the entropy at 298 K 1.2% (62), with nine in ten within about 6 and 4%, but one soft polar mode was 30% too low."}, "notes": ["The force constants are from frozen waves at 9 distinct wavevectors, on a superlattice that is at least 11 Å across.", "The LO–TO splitting is from Born charges and ε∞ found by perturbation theory with r²SCAN.", "The optical frequencies at Γ are without the shift of the longitudinal modes.", "The sums over the modes are given whether or not the crystal survives to each temperature, and leave out anharmonicity and thermal expansion.", "An instability between the calculated wavevectors could be missed, as could a weak one to a uniform strain.", "The Debye temperature is that of a Debye spectrum with the same mean frequency, and can lie far from the usual one, which rests on the sound waves.", "The dispersion's lines are in the reciprocal axes of the conventional cell, and run from Γ up to the wave that doubles the primitive cell. A point with * is interpolated, which is least sure for the lowest branches, and can make a real mode imaginary. At ζ = 0 the longitudinal modes have their shift for that direction.", "Wavevectors q are in the reciprocal axes of the conventional cell.", "The remaining notes are on the crystal's structure and ground state.", "The gap in r²SCAN+rVV10 is typically 20 to 30% too narrow, by our tests."], "caution": "Some of these results are doubtful; see the notes after them.", "values": {"has_imaginary_modes": false, "highest_frequency_cm-1": 1159, "optical_frequencies_at_gamma_cm-1": [139, 175, 227, 263, 328, 356, 447, 532, 711, 859, 909, 912, 915, 959, 1028], "highest_longitudinal_frequency_at_gamma_cm-1": 1159, "frequencies_at_zone_boundary_cm-1": {"q = (0, 1/2, 0)": [54, 77, 98, 155, 168, 202, 240, 329, 355, 456, 548, 713, 907, 909, 915, 930, 974, 1076], "q = (0, 0, 1/2)": [104, 104, 151, 151, 258, 258, 298, 298, 414, 414, 589, 589, 888, 888, 913, 913, 1106, 1106], "q = (0, 1/2, 1/2)": [104, 104, 156, 156, 257, 257, 297, 297, 414, 414, 576, 576, 912, 912, 925, 925, 1073, 1073], "q = (1/2, 0, 1/2)": [138, 138, 239, 239, 280, 280, 349, 349, 442, 442, 760, 760, 851, 851, 919, 919, 993, 993], "q = (1/2, 1/2, 0)": [148, 148, 238, 238, 273, 273, 421, 421, 456, 456, 673, 673, 876, 876, 958, 958, 983, 983], "q = (1/2, 0, 0)": [162, 162, 232, 232, 273, 273, 420, 420, 455, 455, 677, 677, 858, 858, 965, 965, 985, 985], "q = (1/2, 1/2, 1/2)": [171, 171, 210, 210, 282, 282, 347, 347, 447, 447, 754, 754, 866, 866, 917, 917, 990, 990]}, "dispersion_cm-1": {"(ζ, 0, 0)": {"ζ = 0": [0, 0, 0, 139, 175, 256, 263, 328, 356, 447, 532, 711, 859, 912, 915, 959, 1028, 1141], "ζ = 1/8*": [35, 77, 140, 167, 194, 260, 290, 344, 406, 442, 526, 696, 854, 907, 924, 953, 1024, 1132], "ζ = 1/4*": [86, 116, 200, 225, 249, 252, 310, 433, 455, 488, 508, 676, 845, 891, 934, 948, 1015, 1099], "ζ = 3/8*": [138, 147, 223, 241, 251, 295, 344, 433, 472, 494, 585, 701, 843, 873, 938, 956, 998, 1042], "ζ = 1/2": [162, 162, 232, 232, 273, 273, 420, 420, 455, 455, 677, 677, 858, 858, 965, 965, 985, 985]}, "(0, ζ, 0)": {"ζ = 0": [0, 0, 0, 139, 175, 227, 263, 328, 356, 447, 559, 716, 909, 912, 915, 916, 959, 1090], "ζ = 1/8*": [24, 27, 36, 141, 168, 232, 255, 329, 356, 448, 557, 716, 909, 909, 915, 921, 960, 1088], "ζ = 1/4*": [45, 51, 66, 148, 157, 236, 238, 331, 355, 452, 553, 715, 908, 909, 915, 926, 965, 1083], "ζ = 3/8*": [53, 70, 89, 154, 159, 215, 240, 330, 355, 455, 550, 714, 907, 909, 915, 929, 971, 1078], "ζ = 1/2": [54, 77, 98, 155, 168, 202, 240, 329, 355, 456, 548, 713, 907, 909, 915, 930, 974, 1076]}, "(0, 0, ζ)": {"ζ = 0": [0, 0, 0, 145, 175, 227, 263, 332, 356, 495, 532, 711, 859, 909, 915, 918, 1028, 1159], "ζ = 1/8*": [16, 50, 76, 167, 174, 231, 262, 326, 354, 504, 526, 697, 863, 910, 915, 915, 1036, 1156], "ζ = 1/4*": [42, 96, 110, 170, 230, 243, 259, 317, 345, 507, 526, 663, 870, 908, 912, 913, 1056, 1145], "ζ = 3/8*": [75, 117, 130, 163, 257, 263, 267, 326, 348, 470, 556, 625, 879, 899, 913, 913, 1081, 1128], "ζ = 1/2": [104, 104, 151, 151, 258, 258, 298, 298, 414, 414, 589, 589, 888, 888, 913, 913, 1106, 1106]}}, "density_of_states": {"bin_width_cm-1": 100, "percent_of_modes": [3, 13, 19, 8, 12, 5, 5, 2, 9, 15, 8, 1]}, "mean_frequency_cm-1": 539, "mean_frequency_by_element_cm-1": {"Si": 562, "N": 704, "F": 350}, "debye_temperature_of_the_mean_frequency_K": 1034, "widest_gap_cm-1": 82, "branch_groups": [{"branches": 12, "range_cm-1": [0, 760], "kinetic_energy_percent": {"F": 41, "Si": 36, "N": 23}}, {"branches": 6, "range_cm-1": [842, 1159], "kinetic_energy_percent": {"N": 53, "Si": 29, "F": 18}}], "zero_point_energy_meV_per_atom": 100.2, "vibrational_free_energy_meV_per_atom": {"50 K": 100, "100 K": 99, "200 K": 93, "298 K": 82, "600 K": 17, "1000 K": -118}, "vibrational_entropy_J_per_K_mol_atoms": {"50 K": 0.7, "100 K": 3.0, "200 K": 8.6, "298 K": 13.8, "600 K": 26.6, "1000 K": 38.0}, "isochoric_heat_capacity_J_per_K_mol_atoms": {"50 K": 1.7, "100 K": 5.4, "200 K": 11.1, "298 K": 15.0, "600 K": 21.1, "1000 K": 23.4}, "isochoric_specific_heat_at_298_K_J_per_g_K": 0.737, "mean_on_site_force_constant_N_per_m": {"Si": 664, "N": 491, "F": 220}, "rms_displacement_along_one_axis_at_298_K_Å": {"Si": 0.074, "N": 0.082, "F": 0.111}, "rms_displacement_along_one_axis_at_0_K_Å": {"Si": 0.042, "N": 0.051, "F": 0.064}, "rms_displacement_by_axis_at_298_K_Å": {"Si": {"a": 0.054, "b": 0.101, "c": 0.058}, "N": {"a": 0.057, "b": 0.116, "c": 0.06}, "F": {"a": 0.114, "b": 0.103, "c": 0.115}}}, "structure": {"cell": {"a": 2.892, "b": 4.823, "c": 4.829}, "sites": [["Si", "2a", 0, 0.1114, 0], ["N", "2a", 0, 0.984, 0.3332], ["F", "2a", 0, 0.4399, 0.0243]], "relaxed_in": "r²SCAN+rVV10", "starting_structure": "a calculated one from the Alexandria database"}, "ground_state": {"method": "r²SCAN+rVV10", "program": "dft", "energy_above_hull_meV_per_atom": 13, "magnetic_order": "none"}, "notes_on_the_results": {"notes": ["The zone's boundary is listed only where a wave doubles the cell. The softest mode there has 51% of its kinetic energy on Si, 25% on N and 24% on F, and moves the atoms mostly along a.", "The displacements are rough, since they rest on long waves that slide layers, chains or molecules past one another.", "The remaining notes are on the crystal's structure and ground state.", "The crystal lies 13 meV per atom above another structure of this formula, one from our own calculations in space group Pca2_1."]}, "run_times": {"this_property": ["r²SCAN+rVV10 single point, 54 runs: from 4 s (6 atoms, 128 k-points) to 14 s (12 atoms, 64 k-points) on 4 vCPUs (AMD EPYC), summing to 8.0 min.", "r²SCAN+rVV10 single point, 18 runs (24 atoms, 32 k-points): 6 to 9 s each on 16 vCPUs, summing to 2.2 min.", "r²SCAN DFPT permittivity and Born charges with their ground state (6 atoms, 128 k-points, further k-points of its own for the field's response): 10 s on 4 vCPUs (Intel Xeon 6975P-C).", "phonopy, phonon spectrum and thermal properties from given force constants (6 atoms): 2 s on 4 vCPUs (Intel Xeon).", "phonopy, phonon density of states from given force constants (6 atoms): 2 s on 4 vCPUs (Intel Xeon).", "phonopy, phonon dispersion from given force constants (6 atoms): 1 s on 4 vCPUs (Intel Xeon).", "Together these used 69 vCPU-minutes."]}}